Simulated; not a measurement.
{"guest": "Zn", "face": "γ-TiAl(110)", "about": "Zn in place of Ti, from the face inwards. That bears on whether it gathers at the face of a growing film of TiAl, or is buried in it. The face was cut from the crystal with a = 2.81, c = 4.06 Å, with Al outermost. Its indices are those of the usual four-atom cell, whose a is √2 times that one. In r²SCAN+rVV10 a thinner clean slab has a lower magnetic state, which isn't used.", "method": "Plane-wave PAW DFT in VASP 6.6.1, with its usual datasets at 450 eV. rev-vdW-DF2 made the structures, from the proposals of the learned potential PET-MAD. RPBE, BEEF-vdW and r²SCAN+rVV10 are single points on those, with all lengths scaled to each one's own lattice. The face is an ideal one, in a small cell with no other defect, and energies are electronic unless they say otherwise. The slab is Al30Ti24, 11.2 Å thick with its lowest 18 atoms held, in a cell of 0.68 nm² by 24.7 Å. Its k-mesh is 3×3 for structures and 4×4 shifted for energies, which are extrapolated from a Gaussian smearing of 0.2 eV, and have a dipole correction. The slab's runs have no spin, and each state was tested for a magnet from one start in rev-vdW-DF2. Against rev-vdW-DF2's, lengths are +1.2% in RPBE, +0.4% in BEEF-vdW, +0.0% in r²SCAN+rVV10. The guest is counted from solid Zn, and the atom that it replaces from solid Ti, which needn't be in equilibrium with this compound.", "search": "One Ti atom was replaced in each of 2 of its planes. At each site, PET-MAD relaxed 32 starts up to 1.5 Å off the site, and DFT the lowest one or two that stayed within 2.4 Å of it and left the other atoms on theirs. Any structure in which whole planes of the film had slid was set aside, even if lower, since these values are for the unfaulted film. The guest may be lower between the atoms, on top of the face, or where a neighbour has filled the site, none of which is sought here, and nor is any barrier.", "known_errors": ["Our check against measurements, mostly quoted ones, had only lone atoms in pure metals, with no halogen and only two on a lattice site. It added the interstitials' zero-point energies. For the deepest H's energy against the enthalpy of solution in the bulk, in 14 cases (H), rev-vdW-DF2 was off by a mean 0.11 eV (24% of their mean size), and by 21% in the changes between them, which met our mark. The first figure is 42% in RPBE, 52% in BEEF-vdW and 23% in r²SCAN+rVV10. For the face's state against the deepest, beside the enthalpy of segregation, in 15 cases (C, S, Si and H), rev-vdW-DF2 was off by a mean 0.29 eV (23% of their mean size), and by 56% in the changes between them, which missed our mark. The first figure is 25% in RPBE, 25% in BEEF-vdW and 30% in r²SCAN+rVV10. Those on a lattice site were off by 0.70 eV (50%) and 0.75 eV (79%), against measurements that we had marked beforehand as weak.", "In random samples, the differences between a case's states and tops moved by a mean 0.01 eV (1% of their mean size) and at most 0.10 eV, in 174 cases, with two more k-points each way in rev-vdW-DF2. Lone atoms' formation energies then moved by a mean 0.01 eV (1% of their mean size) and at most 0.14 eV, in 171 cases. The Bader charges' grid wasn't tested.", "Our DFT code, a second code with its own datasets, differed on the energies between states and tops by a mean 0.02 eV (1% of their mean size) and at most 0.14 eV, in 122 cases, and in r²SCAN+rVV10 by a mean 0.02 eV (1% of their mean size) and at most 0.15 eV, in 122 cases. It didn't repeat the formation energies.", "On lattice sites, a larger slab moved those differences in rev-vdW-DF2 by a mean 0.11 eV (13% of their mean size) and at most 0.53 eV, in 18 cases, and the formation energies by a mean 0.09 eV (5% of their mean size) and at most 0.59 eV, in 20 cases.", "Between the atoms, a larger slab moved those differences in rev-vdW-DF2 by a mean 0.08 eV (4% of their mean size) and at most 0.37 eV, in 9 cases, and the formation energies by a mean 0.05 eV (4% of their mean size) and at most 0.20 eV, in 9 cases.", "With three times the starts, on the same potential, 1 of 119 states and 1 of 15 tops were new or over 0.05 eV lower."], "sites": [{"site_under_the_outermost_atoms_Å": 1.3, "the_guest_lies": "in the site", "formation_energy_eV": {"rev-vdW-DF2": 0.31, "RPBE": 0.32, "BEEF-vdW": 0.34, "r²SCAN+rVV10": 0.44, "range": "0.13 eV, 37% of their mean size", "signs": "agree"}, "energy_over_that_at_4.2_Å_eV": {"rev-vdW-DF2": -0.06, "RPBE": -0.04, "BEEF-vdW": -0.07, "r²SCAN+rVV10": 0.02, "range": "0.09 eV, of values near zero", "signs": "too near zero to tell"}, "in_rev-vdW-DF2": {"move_off_the_site_Å": 0.39, "height_over_the_clean_face's_outermost_atoms_Å": -0.92, "nearest_neighbours_Å": {"Al": [2.67, 2.67, 2.69, 2.69, 3.05, 3.06, 3.06, 3.06], "Ti": [2.79, 2.8, 3.13]}, "bader_charge_e": -0.75, "largest_move_of_a_film_atom_Å": 0.12, "it_and_its_neighbours_Å": "Zn 0.00 0.00 -0.92; Al -2.43 0.59 0.01; Al 2.43 -0.59 0.01; Al -1.55 -2.00 -0.01; Al 1.55 2.00 -0.01; Ti -0.91 2.61 -1.35; Ti 0.91 -2.61 -1.36; Al -2.37 0.66 -2.73; Al 2.37 -0.66 -2.73; Al 1.46 1.99 -2.73; Al -1.46 -1.99 -2.73; Ti 0.00 0.00 -4.05"}}, {"site_under_the_outermost_atoms_Å": 4.2, "the_guest_lies": "in the site", "formation_energy_eV": {"rev-vdW-DF2": 0.37, "RPBE": 0.37, "BEEF-vdW": 0.41, "r²SCAN+rVV10": 0.42, "range": "0.05 eV, 13% of their mean size", "signs": "agree"}, "in_rev-vdW-DF2": {"move_off_the_site_Å": 0.01, "height_over_the_clean_face's_outermost_atoms_Å": -4.14, "nearest_neighbours_Å": {"Ti": [2.73, 2.75, 2.75, 2.75], "Al": [2.84, 2.84, 2.85, 2.85, 2.85, 2.85, 2.85, 2.85]}, "bader_charge_e": -0.7, "largest_move_of_a_film_atom_Å": 0.1, "it_and_its_neighbours_Å": "Zn 0.00 0.00 -4.14; Ti 0.00 0.00 -6.87; Ti 0.92 -2.59 -4.16; Ti -0.92 2.59 -4.16; Ti 0.00 0.00 -1.39; Al 2.38 -0.65 -5.55; Al -2.38 0.65 -5.55; Al 2.39 -0.65 -2.74; Al 1.47 2.00 -5.54; Al -1.47 -2.00 -5.54; Al -2.39 0.65 -2.74; Al 1.47 2.00 -2.75; Al -1.47 -2.00 -2.75"}}], "run_times": ["rev-vdW-DF2 single points on a crystal at several volumes in VASP, 3 runs (2 atoms): 267 to 539 s each on 16 vCPUs (AMD EPYC, Intel Xeon).", "RPBE single points on a crystal at several volumes in VASP, 3 runs (2 atoms): 44 to 63 s each on 16 vCPUs (AMD EPYC).", "BEEF-vdW single points on a crystal at several volumes in VASP, 3 runs (2 atoms): 256 to 542 s each on 16 vCPUs (AMD EPYC, Intel Xeon).", "r²SCAN+rVV10 single points on a crystal at several volumes in VASP, 3 runs (2 atoms): 143 to 166 s each on 16 vCPUs (AMD EPYC).", "a search with the learned potential PET-MAD, 3 runs (54 atoms): 42 to 51 s each on 16 vCPUs (AMD EPYC).", "rev-vdW-DF2 relaxation of a slab in VASP, with the learned potential PET-MAD choosing the steps, 4 runs (54 atoms): 562 to 943 s each on 16 vCPUs (AMD EPYC, Intel Xeon).", "rev-vdW-DF2 single point on a slab in VASP, with Bader's charges by critic2, 3 runs (54 atoms): 651 to 2,468 s each on 16 vCPUs (AMD EPYC).", "RPBE, BEEF-vdW and r²SCAN+rVV10 single points on a slab in VASP, 3 runs (54 atoms): 3,269 to 5,997 s each on 16 vCPUs (AMD EPYC, Intel Xeon).", "rev-vdW-DF2 test for spin in VASP, 3 runs (54 atoms): 1,178 to 1,764 s each on 16 vCPUs (AMD EPYC)."]}